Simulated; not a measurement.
{"formula": "Li2Ni(CO3)2", "space_group": "P2_1/c", "property": "relaxed structure and formation energy", "method": {"name": "r²SCAN+U (U = 2.4 eV on Ni)", "program": "dft", "known_error": "On oxides and halides with a U in our tests, it missed measured formation enthalpies by 0.03 eV per atom and volumes by 1% on average. Its competing phases and elements may have used any of our builds. Put on one zero, their energies agreed within 0.13 meV per atom in nine of ten, but about one magnetic run in fifty ended in another state."}, "notes": ["DFT took every step of the relaxation. No distortion of lower symmetry was looked for, except any that an order of spins or orbitals brings, so the crystal may be unstable against one.", "The hull is built from a list of measured and predicted phases of these elements, in the same method. Most of those were relaxed by a learned potential and then loosely by DFT, which in a few left the potential's cell as it was.", "The energies of the metals with a U, and of O₂, F₂ and Cl₂, each have a shift that is fitted to measured formation enthalpies.", "A label such as O1 counts that element's sites, in the structure's order.", "The formation energy is relative to bcc Li, Ni's fitted energy, graphite and O₂'s fitted energy.", "In our tests on oxides of divalent Mn or Ni, the gap in r²SCAN with a U was mostly too narrow, by up to 1.8 eV.", "r²SCAN+U can choose the wrong magnetic order, or give one to a crystal that really has none."], "caution": "Some of these results are doubtful; see the notes after them.", "values": {"formation_energy_eV_per_atom": -1.774, "energy_above_hull_meV_per_atom": 55, "band_gap_eV": 3.9, "gap_is_direct": false, "least_direct_gap_eV": 4.68, "density_g_per_cm3": 2.91, "volume_Å3_per_atom": 10.01, "magnetic_order": "ferromagnetic", "kind_of_order_is_decided_in_this_method": false, "net_moment_μB_per_formula_unit": 2.0, "dimensions_of_bonding": 3, "is_polar": false, "nearest_neighbours_Å": {"C–O": 1.28, "Li–O": 1.95, "Ni–O": 2.07}, "neighbours": {"Li": "5 O (4 at 1.95 to 2.16 and 1 at 2.71 Å) [3 more O at 3.11 to 3.19 Å]", "Ni": "6 O (2 at 2.07 and 4 at 2.08 Å)", "C": "3 O (1 at 1.28 and 2 at 1.29 Å)", "O1": "1 C at 1.29 Å, 1 Li at 1.95 Å and 1 Ni at 2.07 Å", "O2": "1 C at 1.29 Å, 2 Li at 1.97 and 2.16 Å and 1 Ni at 2.08 Å", "O3": "1 C at 1.28 Å, 2 Li at 2.02 and 2.71 Å and 1 Ni at 2.08 Å"}, "shortest_distances_of_other_pairs_Å": {"Li–C": 2.81, "Li–Li": 2.99, "Li–Ni": 3.13}, "lowest_mixture_of_other_formulas": [{"formula": "Li2CO3", "space_group": "C2/c", "share_of_atoms": 0.545, "formation_energy_eV_per_atom": -2.098, "structure_is_from": "the Materials Project"}, {"formula": "NiCO3", "space_group": "R-3c", "share_of_atoms": 0.455, "formation_energy_eV_per_atom": -1.506, "structure_is_from": "the Materials Project"}], "energy_above_that_mixture_meV_per_atom": 55}, "structure": {"cell": {"a": 5.044, "b": 7.728, "c": 6.125, "beta": 112.79}, "sites": [["Li", "4e", 0.3563, 0.0524, 0.662], ["Ni", "2a", 0, 0, 0], ["C", "4e", 0.1531, 0.7377, 0.8674], ["O", "4e", 0.088, 0.2452, 0.6073], ["O", "4e", 0.256, 0.5911, 0.8363], ["O", "4e", 0.2904, 0.6199, 0.3835]], "relaxed_in": "r²SCAN+U (U = 2.4 eV on Ni)", "before_relaxation": {"source": "a calculated one from the Materials Project", "space_group": "P1", "cell": {"a": 5.183, "b": 6.439, "c": 7.759, "alpha": 90.03, "beta": 90.06, "gamma": 113.32}, "sites": [["Li", "1a", 0, 0, 0], ["Li", "1a", 0.1646, 0.938, 0.4903], ["Li", "1a", 0.4832, 0.4648, 0.6399], ["Li", "1a", 0.6705, 0.4496, 0.14], ["Ni", "1a", 0.3241, 0.7025, 0.0623], ["Ni", "1a", 0.8257, 0.2056, 0.5637], ["C", "1a", 0.0344, 0.5669, 0.8018], ["C", "1a", 0.1137, 0.3385, 0.3011], ["C", "1a", 0.536, 0.0687, 0.8257], ["C", "1a", 0.6137, 0.84, 0.325], ["O", "1a", 0.2198, 0.2981, 0.4441], ["O", "1a", 0.2563, 0.3817, 0.1592], ["O", "1a", 0.2926, 0.5836, 0.8075], ["O", "1a", 0.3557, 0.8222, 0.3183], ["O", "1a", 0.3904, 0.0197, 0.9657], ["O", "1a", 0.4313, 0.1112, 0.6824], ["O", "1a", 0.7188, 0.7978, 0.1816], ["O", "1a", 0.7598, 0.8895, 0.465], ["O", "1a", 0.7938, 0.086, 0.8192], ["O", "1a", 0.8574, 0.3245, 0.3079], ["O", "1a", 0.8901, 0.5216, 0.6607], ["O", "1a", 0.9298, 0.6055, 0.9455]]}}, "notes_on_the_results": {"notes": ["The lowest orders that were compared lie within 1 meV per magnetic atom of each other, so in this method the crystal would order only below about 10 K, if at all, unless other pairs of spins couple more strongly.", "The crystal's relaxation began in space group P1 with 22 atoms in the primitive cell, and ended within 0.03 Å of the higher symmetry of space group P2_1/c.", "Through its 5 O, Li shares edges with 2 Li and 1 Ni, and corners with 3 Ni and 5 C. Through its 6 O, Ni shares edges with 2 Li and 2 C, and corners with 6 Li and 2 C. Through its 3 O, C shares an edge with 1 Ni, and corners with 5 Li and 1 Ni.", "Started from a learned potential's guess instead, DFT relaxes the crystal into another form, which isn't clearly lower.", "Another structure of this formula, one from the Materials Project in space group Fdd2, lies 10 meV per atom above the crystal.", "The magnetic order is undecided, since the lowest states are too close to rank with confidence.", "Occupations of the d shells' natural orbitals, out of 1 for each spin, with U = 2.4 eV on Ni: Ni, majority 1.00 × 4, 0.99 and minority 1.00 × 2, 0.99, 0.16, 0.13.", "The band gap runs from the top of the valence bands at the zone-boundary point k = (0.5, 0, 0) in the majority spin to the bottom of the conduction bands at a point near k = (0.5, 0.25, 0) in the other. At their nearest, the two edges' k-points lie 0.20 Å⁻¹ apart. The least direct gap within one spin lies at a point near k = (0.5, 0.4, 0). Here k is in the reciprocal axes of the conventional cell."]}, "run_times": {"relaxation_and_ground_state": ["The learned potential PET-OMat, first guess at the structure, which DFT may not use (22 atoms): 15 s on 4 vCPUs (AMD EPYC).", "r²SCAN+U single point, 21 runs (spin-polarised): from 9 s (44 atoms, 12 k-points, light settings) to 55 s (44 atoms, 96 k-points) on 16 vCPUs (Intel Xeon), summing to 7.3 min.", "r²SCAN+U single point, 10 runs (22 atoms, light settings): from 13 s to 39 s (both of those: 24 k-points, spin-polarised) on 4 vCPUs, summing to 4.3 min.", "r²SCAN+U search for the lowest filling of the orbitals, 2 runs (22 atoms, 12 k-points, spin-polarised, light settings): 15 s to 1.7 min each on 4 vCPUs.", "r²SCAN+U single point (22 atoms, 40 k-points, spin-polarised): 70 s on 16 vCPUs (Intel Xeon).", "r²SCAN+U single point (22 atoms, 24 k-points, spin-polarised, light settings): 2.1 min on 4 vCPUs (Intel Xeon).", "r²SCAN+U relaxation, 10 runs: from 15 s (22 atoms, 40 k-points, 2 steps) to 2.1 min (44 atoms, 24 k-points, spin-polarised, 8 steps) on 16 vCPUs (Intel Xeon), summing to 10 min.", "r²SCAN+U single point with band energies, 2 runs (22 atoms, 192 k-points, spin-polarised): 32 s (bands at 41 k-points) and 35 s (bands at 124 k-points) on 16 vCPUs (Intel Xeon).", "Together these used 5.9 vCPU-hours."]}}